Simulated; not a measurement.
{"formula": "HoNiSb", "space_group": "F-43m", "property": "an insulator's band gap by Slater's half-occupation idea, a semilocal stand-in for GW", "method": {"name": "the DFT-1/2 method, starting from the crystal as relaxed in r²SCAN", "program": "VASP 6.6.1; Quantum ESPRESSO 7.5 for the free atoms' tabulated potentials", "run_in": "PBEsol-1/2", "in_general": "Ferreira, Marques and Teles's method (2008) adds to PBEsol the change in an atom's potential on losing half an electron, cut off to give the widest gap. It is self-consistent, without spin–orbit coupling. Against Tran and Blaha's measured gaps (2017), ours average 0.3 eV too wide for 32 semiconductors (at worst 1.0), and too narrow for five wide-gap oxides (0.5), seven wide-gap halides (1.0), and copper(I) oxide and halides (0.9). Quantum ESPRESSO's atomic code gives that change in the potential, and VASP the levels. Our own scripts trim the change, add it to the PAW data, choose the shells and radii, and find the band edges.", "caveats": ["Its base functional and its rule for d shells were kept here partly because the alternatives overshot measured gaps further, and this crystal may have been among those compared.", "Our PAW files hold the 4f electrons of Ho in the core, as those of a trivalent ion, so its 4f moments and levels are left out unless a method treats that shell by name."]}, "structure": {"cell": {"a": 6.286}, "sites": [["Ho", "4a", 0, 0, 0], ["Ni", "4c", 0.25, 0.25, 0.25], ["Sb", "4b", 0.5, 0.5, 0.5]], "relaxed_in": "r²SCAN", "starting_structure": "a measured one from the Crystallography Open Database"}, "values": {"band_gap_in_PBEsol-1/2_in_eV": 0.57, "excess_of_the_least_direct_gap_over_the_band_gap_in_PBEsol-1/2_in_eV": 0.85}, "notes_on_the_results": {"notes": ["Band gap in PBEsol-1/2, by VASP, on the structure that r²SCAN gave: 0.57 eV, indirect, from Γ to X. The least direct gap is 1.42 eV, at a point near k = (0.2, 0.04, 0.01). Here k is in the reciprocal axes of the conventional cell.", "In plain PBEsol, the valence top's projection on the atoms' orbitals is 64% Ho d, 16% Ni p and 10% Sb p. Half an electron was taken from Ho 5d.", "The radius was scanned on a coarser k-mesh, where plain PBEsol gives a gap of 0.29 eV. With Ho 5d's potential cut off at 2.22, 2.60 and 3.04 Å, the gap is 0.54, 0.55 and 0.40 eV, so 2.43 Å was taken, at the peak of a curve through those.", "With the correction, the projection is 71% Ho d and 15% Ni p at the valence top, and 63% Ni d and 26% Ho d at the conduction bottom.", "Band gap in r²SCAN itself, by our DFT code in the ground state: 0.40 eV, indirect, from Γ to X."]}, "run_times": {"this_calculation": ["VASP, PBEsol-1/2 ground state and band-edge search, with the coarser runs that choose the correction (3 atoms, 7×7×7 k-mesh): 59 s on 16 vCPUs (Intel Xeon)."]}}